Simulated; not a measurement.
{"formula": "La3CSb", "space_group": "Cmcm", "property": "relaxed structure and formation energy", "method": {"name": "r²SCAN+rVV10", "program": "dft"}, "notes": ["A learned potential took the relaxation's first steps, and DFT finished it. No distortion of lower symmetry was looked for, except any that an order of spins or orbitals brings, so the crystal may be unstable against one.", "The values with spin–orbit coupling rest on a further run, with no atom moved and the spins started along c. All the others leave it out.", "The hull is built from a list of measured and predicted phases of these elements, in the same method. Most of those were relaxed by a learned potential and then loosely by DFT, which in a few left the potential's cell as it was.", "The states at the Fermi level are averaged over about 0.1 eV.", "A label such as La1 counts that element's sites, in the structure's order.", "r²SCAN+rVV10 can give a metal moments that are too large, or that the real one lacks, and can choose the wrong order."], "caution": "Some of these results are doubtful; see the notes after them.", "values": {"formation_energy_eV_per_atom": -0.733, "energy_above_hull_meV_per_atom": 47, "cohesive_energy_eV_per_atom": 5.37, "band_gap_eV": 0.0, "states_at_fermi_level_per_eV_per_atom": 0.64, "unenhanced_sommerfeld_coefficient_mJ_per_K2_per_mol_of_atoms": 1.51, "density_g_per_cm3": 6.56, "volume_Å3_per_atom": 27.85, "magnetic_order": "antiferromagnetic", "kind_of_order_is_decided_in_this_method": true, "net_moment_μB_per_formula_unit": 0.0, "formation_energy_with_spin_orbit_eV_per_atom": -0.736, "band_gap_with_spin_orbit_eV": 0.0, "states_at_fermi_level_with_spin_orbit_per_eV_per_atom": 0.64, "dimensions_of_bonding": 3, "is_polar": false, "nearest_neighbours_Å": {"La–C": 2.69, "La–Sb": 3.33}, "neighbours": {"La1": "2 C at 2.71 Å (153° apart), 3 Sb (2 at 3.33 and 1 at 3.78 Å) and 8 La (4 at 3.78 and 4 at 3.86 Å)", "La2": "2 C at 2.69 Å (100° apart), 3 Sb (2 at 3.35 and 1 at 3.47 Å) and 7 La at 3.44 to 3.86 Å", "C": "6 La (4 at 2.69 and 2 at 2.71 Å) [CLa₆ octahedron, angles 80 to 100°]", "Sb": "9 La at 3.33 to 3.78 Å"}, "lowest_mixture_of_other_formulas": [{"formula": "La2Sb", "space_group": "I4/mmm", "share_of_atoms": 0.6, "formation_energy_eV_per_atom": -1.091, "structure_is_from": "the Materials Project"}, {"formula": "La4C5", "space_group": "Pbam", "share_of_atoms": 0.3, "formation_energy_eV_per_atom": -0.309, "structure_is_by_analogy": true}, {"formula": "La2C", "space_group": "R-3m", "share_of_atoms": 0.1, "formation_energy_eV_per_atom": -0.22, "structure_is_by_analogy": true}], "energy_above_that_mixture_meV_per_atom": 37}, "structure": {"cell": {"a": 4.132, "b": 12.786, "c": 10.543}, "sites": [["La", "4c", 0, 0.0496, 0.25], ["La", "8f", 0, 0.3703, 0.0432], ["C", "4a", 0, 0, 0], ["Sb", "4c", 0, 0.7536, 0.25]], "relaxed_in": "r²SCAN+rVV10", "before_relaxation": {"source": "a calculated one from the Alexandria database", "space_group": "Cmcm", "cell": {"a": 4.106, "b": 12.84, "c": 10.588}, "sites": [["La", "4c", 0, 0.0474, 0.25], ["La", "8f", 0, 0.3705, 0.042], ["C", "4a", 0, 0, 0], ["Sb", "4c", 0, 0.7535, 0.25]]}}, "notes_on_the_results": {"notes": ["The formation energy is relative to double hcp La, graphite and rhombohedral Sb.", "The crystal lies 47 meV per atom above another structure of this formula, one from Alexandria in space group P6_3/mmc. That structure has a formation energy of −0.780 eV per atom and 27.1 Å³ per atom, and is listed with 10 atoms in its primitive cell. On its own mesh of k-points, that structure's gap is zero in r²SCAN+rVV10 (a full calculation may find another magnetic order, and a gap that differs by about 1 eV).", "Relaxing the crystal in its magnetic order failed or led to another order, so its structure is not its own minimum."], "on_the_method": {"known_error": "On compounds with a large volume per atom in our tests, it missed measured formation enthalpies by 0.06 eV per atom and volumes by 1.7% on average. Its competing phases and elements may have used any of our builds. Put on one zero, their energies agreed within 0.13 meV per atom in nine of ten, but about one magnetic run in fifty ended in another state."}}, "run_times": {"relaxation_and_ground_state": ["The learned potential PET-MAD, first guess at the structure, which DFT may not use (10 atoms): 19 s on 4 vCPUs (AMD EPYC).", "r²SCAN+rVV10 single point, 4 runs (10 atoms): from 17 s (108 k-points, light settings) to 72 s (108 k-points, spin-polarised, light settings) on 4 vCPUs (Intel Xeon), summing to 3.0 min.", "r²SCAN+rVV10 single point, 12 runs: from 15 s (10 atoms, 144 k-points, spin-polarised, light settings) to 76 s (20 atoms, 90 k-points, spin-polarised, light settings) on 16 vCPUs (Intel Xeon), summing to 6.3 min.", "r²SCAN+rVV10 relaxation, 3 runs: from 14 s (10 atoms, 162 k-points, 6 steps) to 68 s (20 atoms, 72 k-points, spin-polarised, 5 steps) on 16 vCPUs (Intel Xeon), summing to 2.2 min.", "r²SCAN+rVV10 relaxation (20 atoms, 72 k-points, spin-polarised, 6 steps): 11 min on 32 vCPUs (Intel Xeon).", "r²SCAN+rVV10 relaxation (10 atoms, 162 k-points, 8 steps): 4.3 min on 16 vCPUs (Intel Xeon).", "r²SCAN+rVV10 single point, 2 runs: 81 s (10 atoms, 324 k-points) and 6.1 min (20 atoms, 160 k-points, spin-polarised) on 16 vCPUs (Intel Xeon).", "r²SCAN+rVV10 single point with band energies (20 atoms, 160 k-points, bands at 150 k-points, spin-polarised): 4.7 min on 16 vCPUs (Intel Xeon).", "r²SCAN+rVV10 single point with density of states (20 atoms, 40 k-points, 320-point k-mesh for the density of states, spin-polarised): 73 s on 16 vCPUs (Intel Xeon).", "r²SCAN+rVV10+SOC single point with density of states (20 atoms, 40 k-points, 320-point k-mesh for the density of states): 6.1 min on 16 vCPUs (Intel Xeon).", "Together these used 15 vCPU-hours."]}}